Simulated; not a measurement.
{"material": "amorphous Hf₈₃Lu₁₇ oxide", "nominal_atomic_percent": {"Hf": 28.47, "Lu": 5.83, "O": 65.69}, "how_its_cells_were_made": "The learned potential PET-MAD-S 1.6 cooled 6 melts of about 102 atoms (starting temperature 4100 to 4500 K) at 91 to 99 K/ps, with its pressure corrected to DFT's, to 45% of their starting temperature, and then to 300 K in a few ps. VASP, in r²SCAN+rVV10 without spin, then relaxed each glass's atoms and volume at 0 K. Springs kept the hot anions from pairing. So fast a quench leaves more disorder than a real glass has, and the composition may really crystallise or unmix.", "cell": "Number 6 of 6. One cell's values scatter about the glass's.", "atoms_in_the_cell": {"Hf": 29, "Lu": 6, "O": 67}, "structure": {"method": "A learned potential's quench, last relaxed in r²SCAN+rVV10 by our DFT code.", "cubic_cell_side_angstrom": 10.829, "positions_angstrom": {"Hf": [[9.23, 0.59, 6.13], [2.96, 3.51, 9.53], [7.83, 2.65, 9.75], [8.88, 5.84, 0.88], [6.11, 5.32, 9.4], [3.31, 7.15, 3.71], [0.42, 5.85, 8.89], [6.4, 7.86, 1.71], [2.63, 0.32, 10.26], [3.09, 6.47, 6.82], [4.9, 0.77, 2.13], [5.29, 4.7, 1.66], [9.98, 0.18, 9.22], [7.14, 2.8, 4.6], [5.95, 0.09, 9.85], [1.57, 3.64, 6.52], [9.3, 8.41, 3.24], [8.46, 1.22, 1.83], [0.35, 6.04, 3.96], [6.96, 10.17, 4.16], [10.52, 2.72, 4.0], [6.5, 6.15, 4.45], [4.32, 8.09, 10.0], [3.62, 10.23, 5.35], [4.8, 2.19, 7.5], [1.55, 9.43, 7.58], [8.24, 8.5, 9.98], [2.11, 5.47, 1.16], [0.13, 2.98, 0.68]], "Lu": [[5.75, 8.28, 7.03], [9.09, 8.0, 6.66], [9.02, 4.49, 6.87], [0.98, 8.51, 0.64], [3.76, 3.23, 4.11], [1.3, 10.71, 3.28]], "O": [[10.49, 0.78, 4.59], [9.53, 1.54, 10.78], [6.45, 3.97, 10.82], [2.3, 5.15, 8.2], [4.06, 0.5, 6.88], [9.7, 6.42, 2.66], [0.06, 4.04, 7.88], [1.14, 0.26, 8.8], [6.46, 1.63, 8.58], [7.82, 6.45, 10.05], [1.94, 6.69, 5.14], [10.78, 4.52, 5.17], [4.76, 4.04, 8.54], [8.69, 9.58, 5.12], [10.17, 7.45, 4.87], [5.07, 6.78, 2.82], [4.42, 10.59, 0.41], [0.55, 4.24, 2.28], [5.77, 4.25, 3.64], [4.11, 1.63, 9.59], [3.3, 5.02, 2.79], [9.12, 2.62, 5.59], [7.58, 4.18, 8.45], [1.65, 2.6, 4.73], [8.49, 10.3, 2.62], [3.7, 4.54, 0.26], [5.35, 6.52, 0.23], [9.63, 6.32, 7.84], [10.2, 9.15, 10.09], [2.98, 9.06, 3.66], [4.73, 6.83, 8.44], [8.0, 10.52, 9.76], [1.21, 4.46, 10.41], [6.88, 1.4, 0.52], [5.06, 9.57, 8.7], [7.24, 6.98, 6.12], [6.25, 8.85, 10.74], [4.68, 6.71, 5.41], [7.29, 7.94, 3.63], [9.25, 3.99, 0.08], [10.16, 9.9, 7.38], [2.73, 7.18, 0.23], [1.74, 2.12, 10.65], [3.63, 0.81, 3.72], [9.14, 1.57, 8.05], [2.68, 2.54, 7.69], [2.57, 9.19, 9.52], [1.6, 6.92, 2.53], [5.77, 9.69, 2.49], [1.64, 10.26, 5.75], [5.35, 2.71, 5.63], [10.71, 6.56, 10.8], [10.76, 1.61, 2.21], [7.34, 0.87, 5.54], [0.14, 9.13, 2.54], [7.61, 8.55, 8.11], [1.84, 10.49, 1.13], [4.56, 2.72, 2.0], [8.61, 2.84, 3.01], [6.61, 1.23, 3.17], [8.43, 8.02, 1.22], [7.17, 5.74, 2.01], [7.71, 4.67, 5.15], [5.53, 9.5, 5.32], [3.36, 8.58, 6.75], [3.15, 4.58, 5.83], [1.25, 7.42, 7.8]]}}, "density": {"method": "The volume that VASP's r²SCAN+rVV10 gave after the learned potential's quench.", "known_error": "It was 4% from the measured density (root mean square) in 45 oxide glasses and dense films.", "g_per_cm3": 9.54}, "thermal_conductivity": {"method": "Calculated by the harmonic theory of Allen and Feldman, in r²SCAN+rVV10 without spin, by our plane-wave PAW DFT code. That relaxed the cell's atoms again at its volume, to 0.003 eV/Å, and found its force constants by perturbation theory, at 500 eV and Γ. They were interpolated to 4×4×4 wavevectors, with the long-ranged forces of the Born charges. A mode's diffusivity sums its couplings to the others by the heat flux, and we gave that sum's delta function a Gaussian's standard deviation of 1.1 meV, which is four spacings of the lower half of the modes. The modes have Bose–Einstein statistics, and the structure is frozen at every temperature. Anharmonicity, the long free paths of sound waves, any electrons' heat and a film's interfaces are left out.", "known_error": "It usually reads low, and it failed its check on films. For about 55 bulk oxide glasses at room temperature, it gave a median 0.8 of the measured value, and 0.65 to 1.1 for eight in ten. About a quarter of those were measured as diffusivities, which we multiplied by our own heat capacities. For 19 oxide and nitride films the median was 0.8 too, but that range was 0.5 to 1.6, and it predicted the changes between one laboratory's films no better than assuming none. In–Zn and In–Ga–Zn oxides read 0.45 to 0.75, and no oxide of Hf or Zr could be checked. Other temperatures are nearly unchecked, and the cold values can be much lower still, as Si₃N₄'s was at 100 K.", "at_300_k_w_per_m_k": 0.822, "along_x_y_and_z_at_300_k_w_per_m_k": [0.804, 0.842, 0.819], "by_temperature_w_per_m_k": {"100 K": 0.405, "150 K": 0.558, "200 K": 0.675, "250 K": 0.761, "300 K": 0.822, "400 K": 0.897, "500 K": 0.939, "600 K": 0.964}}, "dielectric_response": {"method": "Perturbation theory in r²SCAN+rVV10 by our DFT code, on a shifted 2×2×2 mesh, with the ions' part from the harmonic modes at Γ. One soft mode can dominate that part in a cell.", "known_error": "These weren't themselves checked against measurements. In 356 oxide cells both constants were a median 2% above those of a method in VASP, whose static constant erred by about 25% against measured oxides. That one was 1.6 to 1.8 times too high for five of nine films with much La or Zr, and only 0.4 to 0.6 of the four highest measured constants, those of Nb₂O₅, SrTa₂O₆, LaLuO₃ and a bismuth borate.", "electronic_dielectric_constant": 4.33, "static_dielectric_constant": 20.2, "mean_born_charges_e": {"Hf": 4.91, "Lu": 3.93, "O": -2.48}}, "run_times": ["r²SCAN+rVV10 relaxation, perturbation theory with a field and Allen–Feldman sums in our DFT code (102 atoms): 940 s on 16 vCPUs (AMD EPYC)."]}